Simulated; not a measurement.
{"formula": "Na2Se", "space_group": "Fm-3m", "property": "relaxed structure and ground state", "method": {"name": "r²SCAN+rVV10", "program": "dft", "in_general": "The crystal is relaxed with density functional theory in a plane-wave PAW code, using r²SCAN+rVV10, with spin. That is r²SCAN, a meta-GGA functional, with the nonlocal rVV10 term for dispersion forces. DFT starts from a learned potential's guess (PET-MAD or PET-OMat) where that lies near the starting structure, and from the starting structure too where the guess goes far. A few collinear magnetic orders are tried wherever a moment survives, and the relaxation keeps the starting symmetry unless such an order lowers it. All this is at 0 K, for perfectly ordered crystals, without zero-point energy, spin–orbit coupling or a Hubbard U."}, "values": {"volume_Å3_per_atom": 25.64, "density_g_per_cm3": 2.7, "formation_energy_eV_per_atom": -1.253, "cohesive_energy_eV_per_atom": 2.91, "band_gap_eV": 2.63, "least_direct_gap_eV": 2.63, "magnetic_order": "none"}, "structure": {"cell": {"a": 6.751}, "sites": [["Na", "8c", 0.25, 0.25, 0.25], ["Se", "4a", 0, 0, 0]], "relaxed_in": "r²SCAN+rVV10", "starting_structure": "a measured one from the Crystallography Open Database", "before_relaxation": {"space_group": "Fm-3m", "cell": {"a": 6.809}, "sites": [["Na", "8c", 0.25, 0.25, 0.25], ["Se", "4a", 0, 0, 0]]}}, "measured": ["Measured at an unlisted temperature: a = 6.809 Å (Zintl et al., Zeitschrift für Elektrochemie und angewandte physikalische Chemie 40, 588, 1934; COD 1011378). Cells that old were often given in kX units, and so may be 0.2% too short. The relaxed volume is 2.5% smaller."], "notes_on_the_results": {"notes": ["Relaxed Na₂Se: space group Fm-3m, 3 atoms in the primitive cell, 25.64 Å³ per atom, 2.70 g/cm³", "Neighbours: Na has 4 Se at 2.92 Å [NaSe₄ tetrahedron]. Se has 8 Na at 2.92 Å [SeNa₈ cube]. The shortest Na–Na distance is 3.38 Å.", "Formation energy: −1.253 eV per atom, from bcc Na (space group Im-3m) and trigonal Se (space group P3_121).", "Magnetism: no moments survive from a start with parallel spins.", "Band gap (r²SCAN+rVV10): 2.63 eV, direct, at Γ."]}, "run_times": {"this_calculation": ["r²SCAN+rVV10 single point, 2 runs (3 atoms): 4 s (8×8×8 k-mesh) and 9 s (5×5×5 k-mesh, spin-polarised) on 4 vCPUs (Intel Xeon).", "r²SCAN+rVV10 relaxation (3 atoms, 5×5×5 k-mesh, 4 steps): 12 s on 4 vCPUs (Intel Xeon).", "r²SCAN+rVV10 single point with band energies, 2 runs (3 atoms, 5×5×5 k-mesh): 3 s (bands at 9 k-points) and 4 s (bands at 47 k-points) on 4 vCPUs (Intel Xeon).", "Together these used 2.1 vCPU-minutes."]}}